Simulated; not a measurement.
{"formula": "CaCu3Sn4O12", "space_group": "Im-3", "property": "band gap and magnetic moments under pressure", "method": {"name": "r²SCAN, from cells of slightly less and more volume with the shape and atoms relaxed, at 0 K", "program": "dft", "known_error": "In our tests of r²SCAN on nine mostly stiff crystals without moments, the gap's dE/d ln V was on average 1.0 eV from the measured one and its dE/dP 7 meV per GPa, though a soft crystal's error per GPa can be many times that, and those tests say nothing of a magnet's slopes."}, "notes": ["The slopes leave out spin–orbit coupling, which can change them.", "The remaining notes are on the crystal's structure and ground state.", "r²SCAN can choose the wrong magnetic order, or give one to a crystal that really has none."], "caution": "Some of these results are doubtful; see the notes after them.", "values": {"gap_slope_with_pressure_meV_per_GPa": null, "gap_slope_with_log_volume_eV": null, "least_direct_gap_slope_with_log_volume_eV": -6.81, "log_moment_slope_with_log_volume": 0.04, "hydrostatic_bulk_modulus_GPa": 201}, "structure": {"cell": {"a": 7.664}, "sites": [["Ca", "2a", 0, 0, 0], ["Cu", "6b", 0, 0.5, 0.5], ["Sn", "8c", 0.25, 0.25, 0.25], ["O", "24g", 0, 0.1707, 0.3075]], "relaxed_in": "r²SCAN", "starting_structure": "a calculated one from the Materials Project"}, "ground_state": {"method": "r²SCAN", "program": "dft", "energy_above_hull_meV_per_atom": 34, "band_gap_eV": 1.73, "band_gap_with_spin_orbit_eV": 1.72, "magnetic_order": "ferromagnetic"}, "notes_on_the_results": {"notes": ["With 2% less and more volume (steps of 0.02 in ln V), and the shape and atoms relaxed, in the same magnetic order, the pressure changes by +4.22 and −3.84 GPa, which is a bulk modulus of 201 GPa.", "The r²SCAN gap changes by +25 meV when squeezed and by −111 meV when stretched. Those make no single slope, as the bottom of the conduction bands moves to another k-point when stretched. The squeezed side alone gives a dE/d ln V of −1.24 eV and the stretched side −5.54, and neither counts as a result.", "The least direct gap changes by +138 meV when squeezed and by −135 meV when stretched, so its dE/d ln V is −6.81 eV and its dE/dP is 33.8 meV per GPa.", "The integral of the spin density's size, which is 0.17 μB per atom, changes by −0.09% when squeezed and by +0.09% when stretched, so d ln m/d ln V is 0.04. The net moment doesn't change.", "The remaining notes are on the crystal's structure and ground state.", "Without a U, the gap in r²SCAN of a compound with moments on an open d shell can be several times too narrow."]}, "run_times": {"this_property": ["r²SCAN relaxation in a fixed cell, 3 runs (20 atoms, 6×6×6 k-mesh, spin-polarised): from 11 s (1 step) to 26 s (3 steps) on 16 vCPUs, summing to 54 s.", "r²SCAN single point with band energies, 3 runs (20 atoms, 6×6×6 k-mesh, bands at 26 k-points, spin-polarised): 11 to 12 s each on 16 vCPUs (AMD EPYC), summing to 35 s.", "Together these used 24 vCPU-minutes."]}}